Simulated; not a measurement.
{"material": "amorphous SiO₂/largely crystalline HfO₂ with an oxide layer of 75% Ti and 25% Be", "family": "dipole layers between amorphous silica and largely crystalline hafnia", "design": {"dopant": "Ti", "codopant": "Be", "share": 25}, "added_cations_1e14_per_cm2": {"Be": 1.81, "Ti": 5.44}, "method": "Learned potentials made this structure. NEP89 quenched the two films, and PET-MAD relaxed them, and then, with every mass set to 25 u, melted the middle of the stack at 5000 K, held it at 3200 K for 4.5 ps, cooled it to 1400 K in 9 ps and then to 100 K, and relaxed it. r²SCAN at 500 eV (PAW, Γ point, dipole correction) then relaxed it for up to 12 steps, towards 0.12 eV/Å. Atoms tagged 0 stayed where the potentials put them, and those tagged 2 moved as one body. The undoped stacks' and crystalline oxides' values were calculated beforehand in the DFT code, with the same PAW files. A threshold shift is the vacuum step of a blank, which is the same stack with a layer of HfO₂, less this stack's.", "check_against_measurements": "This method missed its check: for six elements, differences between mean shifts were 0.32 V off, where 0.25 was allowed and predicting no change gives 0.44. That supports a large change's direction, and not its size. The other quantities are unchecked. No measured shift was compared for Be. Measured with Ti alone, in other stacks: about +0.25 V for 1 nm of its oxide (Maeng et al., Applied Physics Letters 96, 082905, 2010).", "limits": "There is no silicon channel, gate metal or fixed charge, and the layer was put at the interface by hand. The potentials have no explicit long-range electrostatics. PET-MAD's energies favour large dipoles more than r²SCAN's do, so it probably exaggerates differences between layers. The slab's free faces can set its gap. The melt's height is fixed by an assumed volume for each oxide, which the added thickness mostly repeats.", "note": "This is one small glass. Its step scatters from glass to glass by 0.6 to 1.2 V, depending on the layer, so only the mean of many is a prediction. A state's shares are as the DFT code divides it among the atoms, and another division would give other shares.", "zero_of_the_shifts": "The blank only adds HfO₂ to HfO₂, which should shift nothing, yet its vacuum step lies 0.26 ± 0.05 V from that of the stack with no layer, for an unknown cause. So the zero of these shifts is unsure by about that much, and those from the blank were mostly more negative than the measured ones. This layer's mean shift is negative from the blank and positive from the stack with no layer, so the calculation doesn't show which way it moves a threshold.", "threshold_shift_of_all_cells_V": {"mean": -0.066, "standard_error": 0.066, "cells": 126, "mean_from_the_stack_with_no_layer": 0.199}, "r2SCAN": {"vacuum_step_hafnia_less_silica_eV": -1.33, "slab_gap_eV": 2.971, "highest_filled_state_shares": {"Si": 0.03, "O": 0.94, "Hf": 0.01, "Be": 0.01, "Ti": 0.01}, "lowest_empty_state_shares": {"Si": 0.0, "O": 0.22, "Hf": 0.05, "Be": 0.0, "Ti": 0.73}, "threshold_shift_V": -0.178, "largest_force_left_eV_per_angstrom": 0.096, "dopants": {"Be": {"effective_coordination_number": 2.93, "oxygen_bond_angstrom": 1.566, "share_of_its_oxygens_on_Si": 1.0, "share_of_its_oxygens_on_Hf": 0.0}, "Ti": {"effective_coordination_number": 4.31, "oxygen_bond_angstrom": 1.862, "share_of_its_oxygens_on_Si": 0.3, "share_of_its_oxygens_on_Hf": 0.65}}, "Si_O_Si_bridges": 36, "oxygens_on_one_Si": 23, "O_O_bonds": 0}, "structure_from_the_learned_potentials": {"cell_angstrom": [10.5, 10.5, 29.0], "elements": "Si O O O O O O Si O Si O O Si O Si Si O O O O O O O Si O Si Si Si O Si O O Si O Si O O O Si Si O O O O O O Si Si O O O O O O Si Si O O O O O Si Si O O O O Si O Si O Si O Hf Hf O Hf Hf Hf O O Hf Hf O O Hf Hf O Hf O O O O O O O Hf O Hf Hf O O O Hf O O O O O O Hf O O Hf O O O Hf O O O Hf O O O Hf O Hf O O O O O O O Hf Hf O Hf Hf O O O O Be O O Ti O O O O Ti O O O O O Ti O Ti Ti Be Ti O O", "tags": "0001010101010001011001101010100111000001011010011110001100101100101111101222212122212212112121222111122122112211111112222221122111212121122121111111111111111111111111", "positions_angstrom": [[4.192, 7.309, 6.445], [10.113, 2.678, 7.121], [5.676, 0.878, 5.323], [3.304, 5.171, 12.378], [7.445, 2.252, 6.829], [1.784, 6.64, 14.913], [2.158, 2.069, 6.6], [6.983, 9.398, 10.037], [2.629, 6.923, 6.218], [1.702, 2.924, 14.506], [1.363, 6.406, 8.546], [2.219, 7.098, 10.945], [7.486, 5.762, 8.78], [6.693, 7.176, 8.667], [5.198, 10.013, 6.142], [7.466, 1.732, 10.201], [8.448, 8.192, 6.579], [7.904, 5.786, 10.362], [7.75, 8.441, 11.138], [10.499, 6.681, 6.178], [5.989, 3.708, 5.456], [3.616, 2.977, 10.667], [1.409, 9.122, 9.537], [3.377, 1.341, 7.396], [3.094, 10.023, 11.472], [1.363, 6.176, 6.918], [0.749, 3.169, 18.985], [5.959, 2.256, 6.206], [2.904, 5.082, 17.832], [1.162, 3.162, 7.282], [6.44, 9.789, 7.164], [2.598, 3.953, 15.446], [1.151, 7.459, 9.818], [2.54, 2.715, 13.176], [8.837, 1.728, 7.426], [5.156, 6.067, 6.086], [8.263, 9.516, 8.982], [6.666, 4.734, 7.826], [5.213, 7.354, 9.283], [0.336, 7.156, 15.388], [4.788, 8.552, 5.539], [5.755, 0.091, 12.452], [4.636, 6.285, 10.331], [4.737, 2.256, 7.306], [6.525, 0.434, 9.984], [1.644, 3.34, 8.837], [6.424, 5.077, 6.232], [7.146, 0.736, 12.98], [0.148, 3.454, 14.372], [1.479, 1.59, 15.432], [9.734, 5.986, 15.128], [8.926, 6.031, 8.096], [8.643, 1.626, 9.034], [3.774, 10.405, 6.812], [6.368, 3.466, 13.686], [8.693, 7.072, 11.06], [4.245, 7.67, 8.043], [7.83, 5.786, 5.731], [5.472, 8.776, 10.0], [1.404, 4.589, 6.595], [7.822, 4.229, 13.487], [2.093, 10.36, 10.319], [8.938, 6.659, 6.586], [8.978, 0.225, 6.814], [7.983, 1.469, 11.744], [2.813, 1.052, 8.893], [10.118, 7.348, 10.313], [2.346, 2.372, 9.926], [1.343, 1.288, 10.659], [3.596, 6.524, 11.647], [8.912, 6.838, 12.619], [8.029, 9.513, 7.372], [6.1, 1.89, 17.818], [9.538, 1.524, 23.25], [4.291, 9.357, 22.149], [0.792, 7.918, 23.673], [6.04, 1.522, 23.25], [2.295, 0.696, 19.528], [9.538, 6.773, 23.249], [4.196, 1.587, 19.495], [2.54, 8.241, 21.856], [7.788, 9.36, 22.152], [2.54, 6.77, 23.246], [7.77, 4.337, 19.803], [0.786, 5.478, 23.616], [0.79, 4.107, 22.147], [9.407, 5.684, 19.449], [7.784, 5.48, 23.622], [4.227, 3.118, 18.126], [0.826, 9.714, 20.048], [7.791, 2.672, 23.676], [5.492, 9.984, 14.959], [6.04, 2.993, 21.861], [7.719, 6.922, 20.036], [7.791, 7.922, 23.677], [4.289, 7.918, 23.675], [7.788, 4.11, 22.15], [4.302, 4.286, 19.942], [8.402, 8.159, 13.998], [6.085, 0.585, 19.56], [4.401, 6.889, 19.918], [2.54, 2.99, 21.855], [4.288, 2.669, 23.675], [7.763, 8.176, 18.458], [7.785, 0.231, 23.625], [9.528, 0.271, 21.665], [8.027, 10.052, 13.63], [5.846, 4.487, 17.86], [0.792, 2.669, 23.674], [2.535, 0.266, 21.664], [2.588, 6.023, 19.586], [9.944, 3.868, 18.308], [5.977, 7.162, 17.999], [7.923, 2.947, 18.075], [0.483, 1.776, 19.833], [0.616, 7.487, 16.948], [7.74, 1.675, 19.857], [0.79, 9.357, 22.148], [9.538, 8.245, 21.861], [6.035, 0.27, 21.665], [0.786, 0.228, 23.618], [4.29, 4.108, 22.148], [2.536, 5.516, 21.663], [2.143, 2.594, 18.346], [5.28, 3.411, 12.458], [6.04, 6.77, 23.249], [6.034, 5.519, 21.663], [6.007, 5.682, 19.565], [0.611, 6.921, 19.564], [4.371, 9.6, 19.908], [4.29, 0.227, 23.62], [9.108, 1.423, 17.786], [6.041, 8.243, 21.861], [2.688, 7.821, 18.494], [9.527, 5.52, 21.664], [6.326, 5.683, 16.128], [9.381, 0.387, 19.468], [9.539, 2.994, 21.861], [2.54, 1.521, 23.248], [4.205, 9.572, 13.143], [4.289, 5.476, 23.619], [4.469, 6.352, 15.897], [8.059, 4.029, 16.275], [7.212, 7.229, 15.256], [5.233, 3.124, 10.926], [2.839, 9.905, 14.583], [3.949, 1.49, 16.545], [2.868, 5.633, 15.977], [6.352, 9.758, 17.957], [6.485, 2.99, 10.1], [8.687, 6.496, 17.812], [9.533, 9.195, 18.246], [5.382, 0.183, 16.507], [7.726, 9.62, 20.033], [10.179, 8.472, 14.745], [1.7, 10.268, 17.802], [4.025, 9.498, 17.064], [6.79, 1.921, 14.066], [2.519, 0.303, 16.083], [5.686, 4.251, 14.915], [9.127, 4.323, 14.768], [0.834, 8.487, 18.408], [3.538, 3.666, 12.467], [4.453, 8.386, 18.491], [4.221, 7.684, 12.609], [1.04, 4.399, 20.025]]}, "structure_after_r2SCAN": {"cell_angstrom": [10.5, 10.5, 29.0], "elements": "Si O O O O O O Si O Si O O Si O Si Si O O O O O O O Si O Si Si Si O Si O O Si O Si O O O Si Si O O O O O O Si Si O O O O O O Si Si O O O O O Si Si O O O O Si O Si O Si O Hf Hf O Hf Hf Hf O O Hf Hf O O Hf Hf O Hf O O O O O O O Hf O Hf Hf O O O Hf O O O O O O Hf O O Hf O O O Hf O O O Hf O O O Hf O Hf O O O O O O O Hf Hf O Hf Hf O O O O Be O O Ti O O O O Ti O O O O O Ti O Ti Ti Be Ti O O", "tags": "0001010101010001011001101010100111000001011010011110001100101100101111101222212122212212112121222111122122112211111112222221122111212121122121111111111111111111111111", "positions_angstrom": [[4.192, 7.309, 6.445], [10.113, 2.678, 7.121], [5.676, 0.878, 5.323], [3.325, 5.144, 12.352], [7.445, 2.252, 6.829], [1.84, 6.632, 14.677], [2.158, 2.069, 6.6], [6.991, 9.401, 10.046], [2.629, 6.923, 6.218], [1.684, 2.896, 14.389], [1.363, 6.406, 8.546], [2.202, 7.083, 10.947], [7.486, 5.762, 8.78], [6.693, 7.176, 8.667], [5.198, 10.013, 6.142], [7.455, 1.733, 10.174], [8.448, 8.192, 6.579], [7.902, 5.768, 10.355], [7.77, 8.431, 11.15], [10.499, 6.681, 6.178], [5.989, 3.708, 5.456], [3.626, 2.97, 10.616], [1.413, 9.114, 9.502], [3.377, 1.341, 7.396], [3.142, 10.034, 11.362], [1.363, 6.176, 6.918], [0.756, 3.096, 18.81], [5.959, 2.256, 6.206], [2.933, 5.032, 17.673], [1.162, 3.162, 7.282], [6.44, 9.789, 7.164], [2.564, 3.935, 15.326], [1.152, 7.461, 9.806], [2.552, 2.673, 13.08], [8.837, 1.728, 7.426], [5.156, 6.067, 6.086], [8.263, 9.516, 8.982], [6.666, 4.734, 7.826], [5.213, 7.354, 9.283], [0.392, 7.136, 15.172], [4.788, 8.552, 5.539], [5.811, 0.034, 12.365], [4.621, 6.27, 10.303], [4.737, 2.256, 7.306], [6.518, 0.435, 9.937], [1.644, 3.34, 8.837], [6.424, 5.077, 6.232], [7.166, 0.718, 12.938], [0.14, 3.422, 14.19], [1.442, 1.575, 15.323], [9.798, 5.949, 15.005], [8.926, 6.031, 8.096], [8.643, 1.626, 9.034], [3.774, 10.405, 6.812], [6.358, 3.43, 13.621], [8.705, 7.046, 11.036], [4.245, 7.67, 8.043], [7.83, 5.786, 5.731], [5.488, 8.763, 10.014], [1.404, 4.589, 6.595], [7.792, 4.2, 13.364], [2.102, 10.37, 10.247], [8.938, 6.659, 6.586], [8.978, 0.225, 6.814], [7.985, 1.464, 11.706], [2.813, 1.052, 8.893], [10.118, 7.357, 10.293], [2.332, 2.372, 9.927], [1.33, 1.276, 10.639], [3.591, 6.5, 11.618], [8.92, 6.768, 12.584], [8.029, 9.513, 7.372], [6.089, 1.834, 17.65], [9.541, 1.454, 23.068], [4.293, 9.288, 21.967], [0.795, 7.849, 23.491], [6.042, 1.453, 23.068], [2.311, 0.628, 19.356], [9.541, 6.704, 23.067], [4.203, 1.524, 19.318], [2.543, 8.171, 21.674], [7.791, 9.291, 21.97], [2.543, 6.701, 23.064], [7.768, 4.264, 19.628], [0.789, 5.408, 23.434], [0.792, 4.037, 21.965], [9.414, 5.611, 19.271], [7.787, 5.41, 23.44], [4.231, 3.062, 17.942], [0.849, 9.635, 19.871], [7.793, 2.603, 23.494], [5.5, 9.89, 14.817], [6.043, 2.923, 21.679], [7.742, 6.851, 19.852], [7.794, 7.852, 23.495], [4.292, 7.849, 23.493], [7.791, 4.04, 21.968], [4.312, 4.225, 19.768], [8.396, 8.162, 13.886], [6.088, 0.524, 19.387], [4.415, 6.832, 19.74], [2.542, 2.921, 21.673], [4.29, 2.6, 23.493], [7.778, 8.103, 18.266], [7.787, 0.161, 23.443], [9.53, 0.202, 21.483], [8.079, 10.076, 13.606], [5.867, 4.432, 17.694], [0.795, 2.599, 23.492], [2.538, 0.197, 21.482], [2.598, 5.953, 19.415], [9.942, 3.779, 18.142], [5.989, 7.091, 17.834], [7.92, 2.877, 17.894], [0.483, 1.7, 19.646], [0.693, 7.464, 16.728], [7.747, 1.607, 19.683], [0.793, 9.287, 21.966], [9.541, 8.175, 21.679], [6.038, 0.2, 21.483], [0.789, 0.158, 23.436], [4.292, 4.038, 21.966], [2.539, 5.446, 21.481], [2.159, 2.536, 18.184], [5.262, 3.357, 12.41], [6.042, 6.701, 23.067], [6.036, 5.45, 21.481], [6.02, 5.612, 19.398], [0.615, 6.838, 19.363], [4.368, 9.536, 19.735], [4.293, 0.158, 23.438], [9.074, 1.332, 17.596], [6.043, 8.174, 21.679], [2.692, 7.754, 18.342], [9.53, 5.45, 21.482], [6.342, 5.663, 16.011], [9.38, 0.32, 19.279], [9.542, 2.925, 21.679], [2.542, 1.452, 23.066], [4.222, 9.551, 13.024], [4.292, 5.407, 23.437], [4.48, 6.33, 15.772], [8.083, 4.005, 16.118], [7.267, 7.238, 15.209], [5.221, 3.1, 10.877], [2.817, 9.896, 14.419], [3.937, 1.441, 16.362], [2.871, 5.631, 15.819], [6.351, 9.696, 17.787], [6.482, 2.993, 10.06], [8.716, 6.426, 17.634], [9.552, 9.116, 18.083], [5.354, 0.111, 16.352], [7.727, 9.545, 19.845], [10.214, 8.448, 14.544], [1.695, 10.215, 17.642], [4.007, 9.44, 16.91], [6.771, 1.892, 14.019], [2.488, 0.268, 15.926], [5.67, 4.214, 14.841], [9.135, 4.315, 14.612], [0.845, 8.418, 18.238], [3.566, 3.643, 12.424], [4.454, 8.31, 18.332], [4.242, 7.659, 12.56], [1.05, 4.324, 19.846]]}, "run_times": ["melt and quench of 2 cells with the learned potential PET-MAD, 64 runs (166 atoms): 2,324 to 5,666 s each on 4 vCPUs (AMD EPYC, Intel Xeon).", "r²SCAN relaxation, 128 runs (166 atoms): 115 to 806 s each on 16 vCPUs (AMD EPYC, Intel Xeon).", "HSE06 single point, 4 runs (166 atoms): 637 to 804 s each on 16 vCPUs (AMD EPYC, Intel Xeon)."]}